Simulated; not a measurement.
{"material": "A free film of non-polar orthorhombic (Pbcn) ZrO2 with (110) faces, 3 layers of cations thick, at its crystal's own lattice, bare", "series": ["A free film of non-polar orthorhombic (Pbcn) ZrO2 with (110) faces, at its crystal's own lattice, bare. What changes is the thickness.", "A free film of a compound in the phase non-polar orthorhombic (Pbcn) with (110) faces, 3 layers of cations thick, at its crystal's own lattice, bare. What changes is the compound."], "method": "Plane-wave PAW DFT in VASP 6.6.1, with static nuclei and a 600 eV cutoff, on a neutral periodic film of Zr12O24 with 14 Å of vacuum and a dipole correction. It was cut from the crystal's r²SCAN+rVV10 structure (indexed on a cell of 5.029, 5.615 and 5.183 Å at 90.0°, 90.0° and 90.0°), with a face of 5.183 × 7.538 Å at 90.0°. Energies are on a 2×1 k-mesh that is shifted off Γ. Levels are on a 2×2 one with Γ, which can miss a band's edge, and so are HSE06's energies, as differences from r²SCAN+rVV10's. One-shot HSE06 is HSE06's energy and levels on r²SCAN+rVV10's orbitals, without self-consistency. There is no vibrational energy, substrate or electrode. The learned potential PET-MAD, with an electrostatic term of ours, relaxed 218 arrangements of a face on 1 cut between the layers of cations, with the inside held, and then 26 whole films. It also relaxed 3 starts made from the forms that like films take at another thickness or strain, in a smaller cell or in a like compound. With steps from PET-MAD, r²SCAN+rVV10 relaxed 2 structures, and this is the lowest that keeps the phase. The others ended -0.14 eV from it. No larger cell was searched, and no other phase unless this film or a like one fell into it. Every atom was free, with no symmetry. The other functionals' values are single points on that structure and on its crystal's. By our own marks, a film keeps its phase if at most a twentieth of its middle layers' bonds break, as few are new, and as vectors they lie within 0.35 Å of the crystal's on average. A bond that moves by over 1.2 Å counts as broken.", "known_errors": ["r²SCAN+rVV10's bare surface energies, as means over Wulff shapes, against 17 measured on oxides, nearly all by calorimetry on powders: 28% off on average (our mark is 25%), and 7 are too large in size; the changes between them are 79% off (mark 50%), and 37 of 49 go the right way. This missed our marks. The measurements disagree too: monoclinic ZrO2 has 3.45 J/m² by its heat of solution (Radha et al., 2009), and 1.93 by that of adsorbing water (Drazin and Castro, 2015).", "r²SCAN+rVV10's shifts of the outer atoms, against 18 from diffraction on TiO2, Al2O3, MgO and ZnO: 64% off on average (our mark is 40%), and 12 are too large in size; 16 of 18 have the right sign. This missed our marks.", "The crystals' ionisation energies in HSE06, one-shot or self-consistent, against 9 from photoemission on oxides and GaN: 7% off on average (our mark is 10%), and 3 are too large in size; the changes between them are 71% off (mark 50%), and 24 of 27 go the right way. This missed our marks.", "A search with twice the effort, from another seed, found a lower form, by over 0.02 J/m², in 0 of 40 bare films that keep their phase. The largest gain was 0.00 J/m², or 0% of their mean surface energy.", "The records give the forms so found, but a film with no such start may have missed as much.", "In PBEsol, Quantum ESPRESSO's energies for each area differ from VASP's by 1.1% on average, in 82 of our bare films.", "On average over the 319 of our bare ZrO2 films that had both, one-shot HSE06 differs from self-consistent HSE06 by 0.2% in the energy for each area, +0.05 eV (+0.6%) in the ionisation energy and +0.12 eV (+2.4%) in the gap."], "doubts": ["Some of these results are doubtful; see the notes after them."], "thickness_at_the_crystal's_density_nm": 1.12, "r²SCAN+rVV10_phase": "Of the 36 bonds that its middle has as cut, it has broken 0, and it has made 0 new. As vectors they lie 0.25 Å from the crystal's. The coordination there is 6.3. So it keeps its phase. It is only metastable, as another film that was found lies 0.14 eV a cell (12 meV per cation) lower in r²SCAN+rVV10, at the same lattice. Of the 36 bonds that that one's middle has as cut, it has broken 0, and it has made 6 new. As vectors they lie 0.44 Å from the crystal's. The coordination there is 6.6. So it has left its phase, as it was cut. Of the compound's crystals that we calculated, each turned and strained to fit, the nearest to its middle is polar orthorhombic (Pca2₁), with the atoms a root-mean-square 0.13 Å off, and the next is non-polar orthorhombic (Pbcn), at 0.35 Å.", "energies": {"about": "The film's energy over that of its crystal, for the area of its two faces, so it's their mean.", "surface_energy_J_per_m2": {"r²SCAN+rVV10": 1.644, "r²SCAN": 1.462, "PBEsol": 1.319, "LDA": 1.473, "one-shot HSE06": 1.403, "HSE06": 1.397, "spread_as_percent_of_the_main_value": 20}, "the_compound's_usual_phase": "monoclinic (P2₁/c)", "the_film's_energy_over_that_phase's_crystal_meV_per_cation": {"r²SCAN+rVV10": 810.8, "r²SCAN": 720.0, "PBEsol": 695.6, "LDA": 796.8, "one-shot HSE06": 678.7, "HSE06": 679.9}, "its_own_crystal's_part_of_that_meV_per_cation": {"r²SCAN+rVV10": 142.5, "r²SCAN": 125.9, "PBEsol": 159.5, "LDA": 198.1, "one-shot HSE06": 108.6, "HSE06": 112.1}}, "r²SCAN+rVV10_stress": {"about": "The film's stress beyond its crystal's, as the mean of its two faces. It's positive where a face would shrink, and x is along the cell's first axis.", "surface_stress_N_per_m": {"xx": 0.02, "yy": 3.39, "xy": -0.03}}, "levels_eV": {"the_top's_vacuum_over_the_bottom's": {"r²SCAN+rVV10": 0.01, "r²SCAN": 0.01, "PBEsol": 0.01, "LDA": 0.01, "HSE06": 0.01}, "about_the_edges": "Against the vacuum beside each face. The film's own edges are its last filled and first empty levels, wherever in the film they lie. The crystal's edges are those of the bulk, placed by the mean potential at the middle layers' cations, so they leave out surface states and confinement.", "the_film's_own_edges": {"r²SCAN+rVV10": {"top": {"ionisation_energy": 6.34, "electron_affinity": 2.12}, "bottom": {"ionisation_energy": 6.33, "electron_affinity": 2.12}, "gap": 4.22}, "one-shot HSE06": {"top": {"ionisation_energy": 7.08, "electron_affinity": 1.67}, "bottom": {"ionisation_energy": 7.08, "electron_affinity": 1.67}, "gap": 5.41}, "HSE06": {"top": {"ionisation_energy": 7.03, "electron_affinity": 1.72}, "bottom": {"ionisation_energy": 7.02, "electron_affinity": 1.71}, "gap": 5.31}}, "the_crystal's_edges": {"r²SCAN+rVV10": {"top": {"ionisation_energy": 6.66, "electron_affinity": 1.58}, "bottom": {"ionisation_energy": 6.66, "electron_affinity": 1.58}, "gap": 5.08}, "one-shot HSE06": {"top": {"ionisation_energy": 7.42, "electron_affinity": 1.08}, "bottom": {"ionisation_energy": 7.41, "electron_affinity": 1.07}, "gap": 6.34}, "HSE06": {"top": {"ionisation_energy": 7.36, "electron_affinity": 1.11}, "bottom": {"ionisation_energy": 7.35, "electron_affinity": 1.11}, "gap": 6.24}}}, "r²SCAN+rVV10_structure": {"about": "Coordinations are Hoppe's effective ones, with their weighted bond lengths. An anion's charge is Bader's, with its hydrogens'. A face's anions are those down to 1.2 Å under its outer layer of cations.", "space_group_within_0.05_A": "P2_1", "its_cut_leaves_two_like_faces": true, "the_crystal": {"coordination": 5.7, "bond_A": 2.096, "bader_charge_e": 2.69, "anions": ["8 O on 3 cations at 2.11 Å, -1.34 e"]}, "layers_of_cations_from_the_top": {"coordination": [5.3, 6.3, 5.3], "bond_A": [2.092, 2.125, 2.092], "bader_charge_e": [2.63, 2.69, 2.63]}, "spacings_between_them_A": [3.636, 3.637], "their_changes_from_the_crystal's_percent": [-2.9, -2.9], "each_face's_anions_and_any_foreign_ones_inside": {"top": ["1 O on 2 cations at 2.00 Å, -1.26 e", "5 O on 3 cations at 2.14 Å, -1.32 e", "2 O on 4 cations at 2.22 Å, -1.34 e"], "bottom": ["1 O on 2 cations at 2.00 Å, -1.26 e", "5 O on 3 cations at 2.14 Å, -1.32 e", "2 O on 4 cations at 2.22 Å, -1.34 e"]}, "cell_A": [[5.183, 0.0, 0.0], [0.0, 7.538, 0.0], [0.0, 0.0, 23.8]], "fractional_positions": {"O": "0.9222 0.1487 0.7054; 0.4642 0.7572 0.6987; 0.9944 0.7792 0.6805; 0.4014 0.2896 0.6801; 0.8963 0.4851 0.6405; 0.5054 0.9938 0.6180; 0.0153 0.0411 0.6050; 0.4186 0.5890 0.6033; 0.5684 0.2589 0.5531; 0.9392 0.7152 0.5465; 0.0801 0.3286 0.5296; 0.4546 0.8308 0.5169; 0.9541 0.0255 0.4833; 0.5806 0.5277 0.4704; 0.4386 0.1411 0.4535; 0.0693 0.5977 0.4470; 0.9190 0.2678 0.3968; 0.5160 0.8150 0.3950; 0.0058 0.8627 0.3821; 0.3966 0.3716 0.3594; 0.9020 0.5671 0.3199; 0.4956 0.0774 0.3195; 0.9656 0.0995 0.3015; 0.4224 0.7081 0.2946", "Zr": "0.2192 0.0016 0.6800; 0.2483 0.5487 0.6763; 0.7409 0.2396 0.6364; 0.7335 0.7639 0.6185; 0.2821 0.0694 0.5367; 0.2687 0.5662 0.5218; 0.7681 0.2895 0.4783; 0.7825 0.7868 0.4634; 0.2336 0.0927 0.3813; 0.2412 0.6172 0.3637; 0.7490 0.3081 0.3238; 0.7196 0.8546 0.3201"}}, "notes_on_the_results": {"doubts": ["ZrO2's free Pbcn crystal isn't quite a minimum in r²SCAN+rVV10. ", "No barrier towards the lower film was calculated, so this one may only rest on a shoulder on the way there."]}, "run_times": ["a crystal's r²SCAN+rVV10 relaxation in VASP, with steps from PET-MAD, 10 runs (12 to 24 atoms): 274 to 1,537 s each on 16 vCPUs (AMD EPYC, Intel Xeon).", "a search of the faces with the learned potential PET-MAD, 2 runs (36 atoms): 140 to 204 s each on 16 vCPUs (AMD EPYC, Intel Xeon).", "a film's r²SCAN+rVV10 relaxation in VASP, with steps from PET-MAD, 2 runs (36 atoms): 591 to 747 s each on 16 vCPUs (AMD EPYC).", "relaxations with the learned potential PET-MAD (36 atoms): 34 s on 8 vCPUs (AMD EPYC).", "a film's single points in VASP, in r²SCAN+rVV10, r²SCAN, PBEsol and the LDA, with Bader's charges by critic2 (36 atoms): 442 s on 16 vCPUs (AMD EPYC).", "a film's one-shot HSE06 single point in VASP, after one in r²SCAN+rVV10 (36 atoms): 361 s on 16 vCPUs (AMD EPYC).", "a film's HSE06 single point in VASP, after one in r²SCAN+rVV10 (36 atoms): 2,507 s on 32 vCPUs (AMD EPYC).", "a crystal's single points in VASP, in r²SCAN+rVV10, r²SCAN, PBEsol and the LDA, with Bader's charges by critic2 (12 atoms): 157 s on 8 vCPUs (Intel Xeon).", "a crystal's one-shot HSE06 single point in VASP, after one in r²SCAN+rVV10, 3 runs (12 atoms): 168 to 199 s each on 8 vCPUs (AMD EPYC, Intel Xeon).", "a crystal's HSE06 single point in VASP, after one in r²SCAN+rVV10, 3 runs (12 atoms): 838 to 1,324 s each on 32 vCPUs (AMD EPYC).", "a crystal's single points in VASP, in r²SCAN+rVV10, r²SCAN, PBEsol and the LDA, with Bader's charges by critic2, 2 runs (12 atoms): 179 to 256 s each on 16 vCPUs (AMD EPYC).", "a crystal's r²SCAN+rVV10 relaxation in VASP, with steps from PET-MAD, 2 runs (12 atoms): 330 to 446 s each on 8 vCPUs (Intel Xeon)."]}